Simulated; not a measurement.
{"formula": "Mg4In15Sn", "space_group": "P4/mmm", "property": "barrier to an atom's migration", "of": {"atom": "In", "mechanism": "interstitial", "path": "the easiest"}, "method": {"name": "a search for hops in the learned potential PET-MAD, which gave no path to be calculated in r²SCAN", "program": "UPET 0.3.1 and ASE 3.30", "known_error": "For self-interstitials in our tests, plain r²SCAN was within 0.06 eV of the measured barrier in four pure metals, and 0.8 eV above it in platinum."}, "notes": ["Within one search, any second potential only recalculates the energies, with no atom moved, and its figures aren't given here.", "The values leave out spin–orbit coupling."], "values": {"barrier_eV": null}, "structure": {"cell": {"a": 4.593, "c": 23.488}, "sites": [["Mg", "2g", 0, 0, 0.2059], ["Mg", "2g", 0, 0, 0.4019], ["In", "1c", 0.5, 0.5, 0], ["In", "2e", 0, 0.5, 0.5], ["In", "2h", 0.5, 0.5, 0.2053], ["In", "2h", 0.5, 0.5, 0.4018], ["In", "4i", 0, 0.5, 0.1065], ["In", "4i", 0, 0.5, 0.3038], ["Sn", "1a", 0, 0, 0]], "relaxed_in": "r²SCAN", "starting_structure": "a calculated one from the Alexandria database"}, "ground_state": {"method": "r²SCAN", "program": "dft", "energy_above_hull_meV_per_atom": 33, "magnetic_order": "none"}, "notes_on_the_results": {"notes": ["No barrier is given, since the perfect crystal is unstable in the learned potential PET-MAD: relaxed from small random shifts, its atoms end up to 1.0 Å from their sites, and its energy falls by 2 meV per atom, which is too far for the search to follow hops between those sites. That rests on structures that the potential relaxed and DFT didn't."]}, "run_times": {"this_property": ["The learned potential PET-MAD, relaxations and nudged elastic bands for an interstitial's hops, unfinished (81 atoms): 23 s on 16 vCPUs (AMD EPYC)."]}}